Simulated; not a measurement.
{"material": "amorphous SiO₂/largely crystalline HfO₂ with an oxide layer of 75% Nb and 25% Be", "family": "dipole layers between amorphous silica and largely crystalline hafnia", "design": {"dopant": "Nb", "codopant": "Be", "share": 25}, "added_cations_1e14_per_cm2": {"Be": 1.81, "Nb": 5.44}, "method": "Learned potentials made this structure. NEP89 quenched the two films, and PET-MAD relaxed them, and then, with every mass set to 25 u, melted the middle of the stack at 5000 K, held it at 3200 K for 4.5 ps, cooled it to 1400 K in 9 ps and then to 100 K, and relaxed it. r²SCAN at 500 eV (PAW, Γ point, dipole correction) then relaxed it for up to 12 steps, towards 0.12 eV/Å. Atoms tagged 0 stayed where the potentials put them, and those tagged 2 moved as one body. The undoped stacks' and crystalline oxides' values were calculated beforehand in the DFT code, with the same PAW files. A threshold shift is the vacuum step of a blank, which is the same stack with a layer of HfO₂, less this stack's.", "check_against_measurements": "This method missed its check: for six elements, differences between mean shifts were 0.32 V off, where 0.25 was allowed and predicting no change gives 0.44. That supports a large change's direction, and not its size. The other quantities are unchecked. No measured shift was compared for Be. No measured shift was compared for Nb.", "limits": "There is no silicon channel, gate metal or fixed charge, and the layer was put at the interface by hand. The potentials have no explicit long-range electrostatics. PET-MAD's energies favour large dipoles more than r²SCAN's do, so it probably exaggerates differences between layers. The slab's free faces can set its gap. The melt's height is fixed by an assumed volume for each oxide, which the added thickness mostly repeats.", "note": "This is one small glass. Its step scatters from glass to glass by 0.6 to 1.2 V, depending on the layer, so only the mean of many is a prediction. A state's shares are as the DFT code divides it among the atoms, and another division would give other shares.", "zero_of_the_shifts": "The blank only adds HfO₂ to HfO₂, which should shift nothing, yet its vacuum step lies 0.26 ± 0.05 V from that of the stack with no layer, for an unknown cause. So the zero of these shifts is unsure by about that much, and those from the blank were mostly more negative than the measured ones. This layer's mean shift is negative from the blank and positive from the stack with no layer, so the calculation doesn't show which way it moves a threshold.", "threshold_shift_of_all_cells_V": {"mean": -0.161, "standard_error": 0.064, "cells": 128, "mean_from_the_stack_with_no_layer": 0.104}, "r2SCAN": {"vacuum_step_hafnia_less_silica_eV": -1.65, "slab_gap_eV": 3.434, "highest_filled_state_shares": {"O": 0.95, "Si": 0.0, "Hf": 0.04, "Nb": 0.0, "Be": 0.0}, "lowest_empty_state_shares": {"O": 0.32, "Si": 0.0, "Hf": 0.05, "Nb": 0.62, "Be": 0.0}, "threshold_shift_V": -0.246, "largest_force_left_eV_per_angstrom": 0.069, "dopants": {"Be": {"effective_coordination_number": 2.96, "oxygen_bond_angstrom": 1.524, "share_of_its_oxygens_on_Si": 0.5, "share_of_its_oxygens_on_Hf": 0.83}, "Nb": {"effective_coordination_number": 4.97, "oxygen_bond_angstrom": 1.926, "share_of_its_oxygens_on_Si": 0.28, "share_of_its_oxygens_on_Hf": 0.56}}, "Si_O_Si_bridges": 42, "oxygens_on_one_Si": 12, "O_O_bonds": 0}, "structure_from_the_learned_potentials": {"cell_angstrom": [10.5, 10.5, 29.0], "elements": "O O O O Si Si O Si Si Si Si O O Si O O O O Si O O O Si O O O Si Si O Si Si Si Si O O O O Si O O O Si O Si O O O O Si O O O O O O Si Si O Si O O O O O Si O O O O Si O O Hf O O O O O O O O O O O O O O Hf O Hf O Hf O O Hf O O O O O Hf Hf O Hf O O O O O Hf O Hf Hf Hf O Hf O Hf O Hf O O O O O O Hf Hf Hf O Hf O O O Hf Hf Hf O O O O Hf Hf O Nb O O O O Be Nb Nb Nb Nb O O O Be O O O O O O O O Nb O O", "tags": "1110011010111111010010010010010001010111011110111000001101001110101001011121111211222112221122121211212122222221122212121212111222121121211211121111111111111111111111111", "positions_angstrom": [[4.005, 1.958, 11.98], [8.27, 9.341, 16.443], [1.278, 6.108, 10.808], [1.158, 9.436, 7.205], [10.282, 9.322, 8.011], [7.014, 6.25, 14.674], [1.944, 3.5, 10.773], [3.871, 9.848, 6.519], [1.862, 5.488, 14.749], [7.702, 5.45, 6.47], [3.637, 0.298, 9.424], [4.386, 6.986, 10.729], [10.289, 4.436, 9.337], [7.962, 6.322, 11.677], [5.21, 8.673, 12.564], [8.771, 2.196, 12.358], [6.388, 6.367, 6.271], [0.834, 4.214, 14.52], [8.786, 3.986, 8.864], [4.925, 8.612, 6.349], [1.568, 2.009, 12.872], [4.45, 1.598, 8.841], [5.206, 7.167, 7.032], [8.723, 10.133, 11.637], [5.641, 7.363, 8.597], [8.546, 9.056, 5.431], [4.151, 8.456, 11.331], [4.771, 2.083, 7.327], [7.656, 3.997, 5.736], [1.296, 4.735, 9.917], [1.164, 9.407, 5.593], [3.706, 4.853, 7.927], [9.131, 0.048, 5.834], [4.851, 4.92, 9.104], [3.899, 6.18, 6.992], [7.992, 3.316, 10.08], [9.299, 10.493, 7.464], [8.114, 3.54, 11.67], [6.428, 0.936, 12.595], [5.478, 5.0, 17.685], [9.624, 7.906, 7.551], [9.575, 8.868, 11.058], [10.325, 6.896, 17.851], [8.062, 0.726, 12.66], [4.394, 9.772, 10.433], [0.422, 7.996, 5.185], [2.385, 0.944, 10.291], [6.729, 5.944, 10.704], [5.466, 6.263, 9.78], [3.931, 3.467, 7.096], [6.352, 2.299, 7.195], [4.395, 0.877, 6.284], [0.125, 0.099, 5.128], [2.744, 9.601, 5.334], [5.639, 9.463, 15.844], [2.438, 2.106, 11.495], [9.46, 7.758, 5.915], [8.568, 7.604, 10.909], [7.792, 2.586, 6.542], [8.871, 6.288, 5.695], [8.911, 4.986, 11.821], [8.416, 0.221, 14.151], [7.564, 6.676, 13.223], [8.246, 1.367, 5.552], [4.991, 1.496, 13.19], [8.867, 2.793, 7.753], [1.644, 6.391, 13.398], [2.251, 5.004, 8.626], [7.91, 5.144, 8.076], [1.44, 7.197, 12.009], [3.472, 9.816, 8.107], [10.281, 9.298, 9.64], [4.536, 0.636, 16.436], [0.748, 0.825, 18.238], [1.464, 9.538, 23.87], [5.682, 9.576, 20.159], [3.004, 4.356, 18.123], [2.819, 9.874, 16.544], [4.371, 2.539, 16.758], [6.707, 6.039, 23.872], [3.139, 9.619, 20.122], [5.168, 2.805, 14.165], [1.779, 7.787, 22.053], [9.522, 9.542, 23.82], [9.518, 6.047, 23.827], [8.425, 9.574, 20.207], [0.928, 0.186, 14.592], [5.559, 0.79, 23.441], [4.309, 4.297, 21.86], [8.151, 6.043, 22.35], [5.747, 7.837, 18.273], [4.365, 7.806, 19.742], [4.309, 0.79, 21.855], [7.034, 4.292, 22.057], [6.968, 6.077, 18.601], [7.033, 0.791, 22.056], [3.162, 6.036, 20.105], [4.265, 6.05, 23.818], [7.946, 4.21, 18.573], [0.485, 4.202, 18.103], [5.563, 4.291, 23.444], [4.659, 0.9, 19.785], [7.033, 7.791, 22.059], [4.422, 4.372, 19.624], [1.782, 0.79, 22.053], [9.561, 0.791, 21.866], [9.521, 2.541, 23.821], [6.708, 9.541, 23.872], [1.779, 4.294, 22.047], [2.897, 9.539, 22.336], [4.266, 9.542, 23.81], [9.742, 0.772, 19.683], [1.802, 2.618, 18.425], [0.316, 0.789, 23.447], [9.56, 4.294, 21.867], [5.558, 7.79, 23.445], [0.474, 5.99, 19.994], [0.317, 4.29, 23.448], [8.222, 7.768, 18.385], [0.314, 7.788, 23.451], [0.39, 2.537, 19.956], [1.463, 6.036, 23.871], [5.676, 5.995, 20.08], [1.464, 2.543, 23.864], [0.54, 9.1, 17.008], [3.184, 2.633, 20.133], [4.81, 4.183, 15.945], [2.899, 6.041, 22.339], [8.149, 9.541, 22.349], [4.266, 2.542, 23.809], [9.715, 4.261, 19.719], [6.707, 2.541, 23.868], [3.215, 0.869, 18.332], [6.593, 4.68, 14.857], [8.151, 2.541, 22.347], [9.76, 7.633, 19.791], [2.898, 2.542, 22.334], [5.758, 2.706, 19.627], [8.387, 2.44, 20.226], [9.561, 7.788, 21.866], [8.402, 6.049, 20.231], [1.69, 5.953, 18.242], [7.043, 9.478, 18.644], [4.308, 7.79, 21.857], [9.403, 7.832, 16.468], [3.02, 8.351, 14.511], [2.62, 8.307, 11.803], [0.186, 8.245, 12.067], [8.038, 6.553, 15.901], [6.25, 3.736, 13.677], [8.325, 0.803, 16.004], [0.836, 2.33, 14.704], [1.419, 9.133, 15.29], [4.824, 8.681, 14.417], [1.635, 6.257, 16.154], [6.681, 3.764, 12.3], [1.828, 2.29, 16.191], [7.256, 3.006, 19.32], [8.445, 0.688, 18.102], [9.625, 2.135, 15.559], [3.365, 4.894, 14.858], [10.338, 8.031, 14.87], [5.584, 6.986, 14.872], [2.668, 7.863, 18.391], [6.716, 1.497, 15.941], [0.445, 9.347, 19.669], [1.969, 9.752, 18.429], [4.354, 0.372, 14.216], [5.684, 0.382, 18.067]]}, "structure_after_r2SCAN": {"cell_angstrom": [10.5, 10.5, 29.0], "elements": "O O O O Si Si O Si Si Si Si O O Si O O O O Si O O O Si O O O Si Si O Si Si Si Si O O O O Si O O O Si O Si O O O O Si O O O O O O Si Si O Si O O O O O Si O O O O Si O O Hf O O O O O O O O O O O O O O Hf O Hf O Hf O O Hf O O O O O Hf Hf O Hf O O O O O Hf O Hf Hf Hf O Hf O Hf O Hf O O O O O O Hf Hf Hf O Hf O O O Hf Hf Hf O O O O Hf Hf O Nb O O O O Be Nb Nb Nb Nb O O O Be O O O O O O O O Nb O O", "tags": "1110011010111111010010010010010001010111011110111000001101001110101001011121111211222112221122121211212122222221122212121212111222121121211211121111111111111111111111111", "positions_angstrom": [[3.895, 1.963, 11.871], [7.964, 9.449, 16.312], [1.21, 6.172, 10.75], [1.158, 9.436, 7.205], [10.282, 9.322, 8.011], [6.848, 6.322, 14.583], [1.89, 3.546, 10.736], [3.871, 9.848, 6.519], [1.663, 5.576, 14.657], [7.702, 5.45, 6.47], [3.601, 0.319, 9.401], [4.429, 7.01, 10.763], [10.268, 4.471, 9.319], [7.944, 6.348, 11.65], [5.129, 8.759, 12.577], [8.673, 2.221, 12.368], [6.388, 6.367, 6.271], [0.672, 4.283, 14.41], [8.786, 3.986, 8.864], [4.925, 8.612, 6.349], [1.436, 2.033, 12.755], [4.45, 1.598, 8.841], [5.206, 7.167, 7.032], [8.604, 10.182, 11.549], [5.641, 7.363, 8.597], [8.546, 9.056, 5.431], [4.129, 8.49, 11.313], [4.771, 2.083, 7.327], [7.656, 3.997, 5.736], [1.263, 4.784, 9.887], [1.164, 9.407, 5.593], [3.706, 4.853, 7.927], [9.131, 0.048, 5.834], [4.834, 4.93, 9.116], [3.899, 6.18, 6.992], [8.0, 3.314, 10.075], [9.299, 10.493, 7.464], [8.051, 3.569, 11.658], [6.307, 0.994, 12.51], [5.214, 5.141, 17.537], [9.624, 7.906, 7.551], [9.513, 8.935, 11.026], [10.063, 7.018, 17.728], [7.933, 0.753, 12.589], [4.354, 9.816, 10.43], [0.422, 7.996, 5.185], [2.297, 0.963, 10.195], [6.757, 5.943, 10.641], [5.461, 6.272, 9.776], [3.931, 3.467, 7.096], [6.352, 2.299, 7.195], [4.395, 0.877, 6.284], [0.125, 0.099, 5.128], [2.744, 9.601, 5.334], [5.308, 9.527, 15.906], [2.336, 2.121, 11.399], [9.46, 7.758, 5.915], [8.574, 7.62, 10.894], [7.792, 2.586, 6.542], [8.871, 6.288, 5.695], [8.865, 5.0, 11.849], [8.25, 0.201, 14.066], [7.476, 6.742, 13.167], [8.246, 1.367, 5.552], [4.871, 1.548, 13.094], [8.867, 2.793, 7.753], [1.456, 6.498, 13.333], [2.251, 5.004, 8.626], [7.91, 5.144, 8.076], [1.358, 7.281, 11.928], [3.472, 9.816, 8.107], [10.262, 9.333, 9.631], [4.242, 0.78, 16.32], [0.483, 0.959, 18.101], [1.153, 9.679, 23.702], [5.36, 9.711, 19.983], [2.73, 4.481, 17.971], [2.504, 9.996, 16.404], [4.2, 2.685, 16.65], [6.396, 6.181, 23.705], [2.82, 9.773, 19.955], [4.972, 2.899, 14.02], [1.468, 7.929, 21.885], [9.211, 9.684, 23.652], [9.207, 6.188, 23.66], [8.105, 9.738, 20.046], [0.706, 0.229, 14.413], [5.248, 0.932, 23.274], [3.998, 4.439, 21.692], [7.84, 6.185, 22.183], [5.474, 7.968, 18.13], [4.08, 7.943, 19.577], [3.998, 0.932, 21.687], [6.723, 4.434, 21.889], [6.702, 6.226, 18.438], [6.722, 0.933, 21.889], [2.86, 6.17, 19.936], [3.954, 6.191, 23.65], [7.664, 4.346, 18.412], [0.214, 4.332, 17.948], [5.252, 4.433, 23.277], [4.38, 1.063, 19.63], [6.722, 7.933, 21.892], [4.15, 4.516, 19.464], [1.471, 0.932, 21.885], [9.25, 0.933, 21.699], [9.21, 2.683, 23.654], [6.396, 9.683, 23.705], [1.468, 4.435, 21.879], [2.586, 9.681, 22.169], [3.955, 9.684, 23.642], [9.458, 0.899, 19.53], [1.526, 2.752, 18.278], [0.005, 0.931, 23.28], [9.249, 4.435, 21.7], [5.247, 7.932, 23.278], [0.186, 6.113, 19.86], [0.006, 4.432, 23.281], [7.96, 7.926, 18.243], [0.003, 7.93, 23.283], [0.103, 2.674, 19.798], [1.152, 6.178, 23.703], [5.384, 6.142, 19.914], [1.152, 2.685, 23.696], [0.235, 9.236, 16.832], [2.894, 2.763, 19.967], [4.635, 4.298, 15.799], [2.588, 6.183, 22.172], [7.838, 9.683, 22.181], [3.955, 2.684, 23.641], [9.433, 4.393, 19.553], [6.396, 2.683, 23.701], [2.958, 1.003, 18.162], [6.432, 4.752, 14.725], [7.84, 2.683, 22.18], [9.482, 7.764, 19.644], [2.587, 2.684, 22.167], [5.479, 2.87, 19.495], [8.093, 2.57, 20.057], [9.25, 7.93, 21.699], [8.105, 6.188, 20.064], [1.429, 6.079, 18.119], [6.739, 9.623, 18.472], [3.997, 7.931, 21.689], [9.133, 7.964, 16.359], [2.823, 8.439, 14.442], [2.583, 8.323, 11.718], [0.154, 8.38, 12.039], [7.8, 6.61, 15.866], [6.074, 3.814, 13.555], [8.107, 0.908, 15.872], [0.656, 2.393, 14.548], [1.142, 9.169, 15.114], [4.623, 8.765, 14.402], [1.397, 6.382, 16.032], [6.592, 3.796, 12.21], [1.67, 2.32, 16.025], [6.973, 3.144, 19.15], [8.201, 0.82, 17.933], [9.45, 2.198, 15.405], [3.18, 5.028, 14.752], [10.035, 8.096, 14.737], [5.428, 7.07, 14.784], [2.394, 7.997, 18.233], [6.498, 1.581, 15.733], [0.134, 9.474, 19.487], [1.694, 9.891, 18.259], [4.221, 0.444, 14.133], [5.446, 0.602, 17.938]]}, "run_times": ["melt and quench of 2 cells with the learned potential PET-MAD, 64 runs (169 atoms): 3,645 to 6,798 s each on 4 vCPUs (AMD EPYC).", "r²SCAN relaxation, 128 runs (169 atoms): 113 to 1,267 s each on 16 vCPUs (AMD EPYC, Intel Xeon).", "HSE06 single point, 4 runs (169 atoms): 490 to 841 s each on 16 vCPUs (AMD EPYC, Intel Xeon)."]}